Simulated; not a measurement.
{"formula": "Ca2CoO4", "space_group": "Immm", "property": "orbital make-up of the electronic states", "method": {"name": "r²SCAN+U (U = 2.3 eV on Co), with Löwdin's projections of the states", "program": "our DFT code", "known_error": "In our tests on eleven compounds of Cr to Ni, VASP's U, which acts on other orbitals than our DFT code's, gave the d states 1 to 9 points more of the valence edge, in one made the lowest empty state another band's, and moved the d states' centre up by up to 0.4 eV and the anion's p down by up to 0.6 in the five where those were compared, while another choice of orbitals often changes a share by 10 to 60% of itself."}, "notes": ["Our DFT code projects the states on free atoms' orbitals, made orthogonal by Löwdin's method, and our own script averages over energy, so counts and shares are approximate.", "A shell's centre is the mean energy of the middle 80% of its filled states, over all its element's atoms, and its marks are the means around their 10% and 90% points. Its count includes its share of the bonds, so a formally empty shell has one too.", "What a shell has below the lowest energy that is counted, as in the 2s bands of N, O and F, is left out, so its count can be short.", "Energies are from the Fermi level, and states are counted down to −12 eV. A shell may have gaps between its marks, so its centre is a mean and needn't be a level. Weight in a distant band can pull a mark far out, and the centre too.", "The U lowers the filled states of the shell that it acts on and raises the empty ones, so these figures depend on its size.", "Densities of states are of both spins, and are converged to about 5%, except beside narrow peaks and in dips. Those at the Fermi level are averaged over about 0.1 eV, so beside a steep edge they take in its tail.", "The rest of the states lies in shells that aren't named, such as most elements' outer s, or in no orbital, as between the atoms. Most metals' empty p shells aren't projected on, so their neighbours' counts and shares take in part of that weight.", "The empty d shell of Ca is projected on for the shares, and not for the counts.", "The d shell of Ca is wide enough to take in part of the neighbours' states, so its weight at the Fermi level can be too high.", "The remaining notes are on the crystal's structure and ground state.", "r²SCAN+U can choose the wrong magnetic order, or give one to a crystal that really has none.", "With a U, an order of the d orbitals can distort a crystal far more than it really does."], "caution": "The crystal's structure or ground state is in some doubt; see the notes after the results.", "structure": {"cell": {"a": 3.671, "b": 3.715, "c": 11.67}, "sites": [["Ca", "4i", 0, 0, 0.3574], ["Co", "2a", 0, 0, 0], ["O", "2b", 0, 0.5, 0.5], ["O", "2d", 0.5, 0, 0.5], ["O", "4i", 0, 0, 0.1622]], "relaxed_in": "r²SCAN+U (U = 2.3 eV on Co)", "starting_structure": "a calculated one from the Alexandria database"}, "values": {"filled_shells": {"Co 3d": {"electrons_per_atom": 6.9, "centre_eV": -3.84, "lower_mark_eV": -6.0, "upper_mark_eV": -0.6}, "O 2p": {"electrons_per_atom": 5.2, "centre_eV": -2.15, "lower_mark_eV": -5.2, "upper_mark_eV": -0.4}}, "states_at_the_fermi_level_per_eV_per_atom": 0.24, "mean_states_per_eV_per_atom_in_ranges_from_the_fermi_level": {"−1.5 to 0 eV": 1.1, "−0.3 to 0 eV": 0.79, "0 to 0.3 eV": 0.082, "0 to 1.5 eV": 0.082}, "shares_at_the_fermi_level_percent": {"O 2p": 70, "Co 3d": 25, "Ca 3d": 2, "the rest": 2}, "states_at_the_fermi_level_per_eV_per_atom_of_its_element": {"Ca 3d": 0.019, "Co 3d": 0.42, "O 2p": 0.29}}, "ground_state": {"method": "r²SCAN+U", "program": "our DFT code", "energy_above_hull_meV_per_atom": 76, "magnetic_order": "antiferromagnetic", "kind_of_order_is_decided_in_this_method": false}, "notes_on_the_results": {"notes": ["Within 1.5 eV of the Fermi level the density of states, per eV and atom and averaged over about 0.1 eV, is highest (1.34) at −0.45 eV. It stays above half of that from −1.93 to −0.12 eV, which reaches beyond those 1.5 eV. Within 1.5 eV of the Fermi level it is lowest (0.037) at +0.30 eV.", "The remaining notes are on the crystal's structure and ground state.", "The crystal's structure is within 0.1 Å of space group I4/mmm.", "The crystal's relaxation began in space group I4/mmm with 7 atoms in the primitive cell, and didn't keep that symmetry.", "Another structure of this formula, one built by analogy with a form of Ca₂MnO₄, in space group I4_1/acd, lies 26 meV per atom below the crystal.", "The magnetic order is undecided, since the lowest states are too close to rank with confidence.", "The electrons with a U may settle in several states, and this is the lowest that a search found in this cell.", "The crystal comes out as a metal with its U, which suits insulators: a U favours moments, and an order of charges or orbitals that would open a gap can be missed."]}, "run_times": {"this_property": ["Our DFT code, r²SCAN+U single point with density of states, 2 runs (14 atoms, 300 k-points, 2,090-point k-mesh for the density of states, spin-polarised): 2.4 to 2.7 min each on 16 vCPUs (AMD EPYC).", "Of these, the runs added for the analysis of the shells (methods run: r²SCAN+U) used 43 vCPU-minutes.", "Of these, the runs added for the analysis of the Fermi level (methods run: r²SCAN+U) used 38 vCPU-minutes.", "A calculation may also rest on runs that weren't added for it."]}}